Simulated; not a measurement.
{"molecule": "CH2ClI", "what": "The cross section and rate for the ionisation of chloroiodomethane by electrons, with its polarisability, in the gas", "formula": "CH2ClI", "about": "Each species is calculated as one molecule in vacuum, in its lowest form found. Molecules are chosen to fill series, and some have never been made.", "series": ["The ions of CClIX2, in the gas", "The ions of CH2IX, in the gas", "The ions of CH2ClX, in the gas", "The ions of CHₙClI, in the gas"], "method": {"structure": "The lowest form found of the neutral, a singlet, from starts that the learned potential OrbMol-v2 proposed. It was relaxed in ωB97X-D3(BJ), in PySCF.", "cross_section": "The binary-encounter-Bethe (BEB) model of Kim and Rudd (Phys. Rev. A 50, 3954), a formula with no fitted constant, on the binding and kinetic energies of Hartree–Fock orbitals from PySCF 2.15.1. Those are in def2-TZVP. The level with the largest share (92%) of the orbital that ωB97X-D3(BJ)'s ion lacks is moved to ωB97M-V's vertical ionisation energy, as is any that lies above that, and the others keep Hartree–Fock's energies, which are often too deep. The rates depend strongly on those levels, so they're rougher than the peak. It's the total over all the ions that a collision gives, but leaves out excitation followed by autoionisation. Orbitals of like energies are listed together. Atoms beyond Ne have that basis uncontracted, and SBKJC core potentials, after Huo and Kim (Chem. Phys. Lett. 319, 576). Ionisation from those cores is left out.", "on_G₀W₀'s_levels": "The same sum, on ωB97X-D3(BJ)'s orbitals in that basis, with their binding energies from PySCF's G₀W₀ (density-fitted, by analytic continuation), and with no level moved. Each estimates a band of the photoelectron spectrum, without spin–orbit coupling, though beyond about 20 eV a real band often breaks up into satellites. Levels that DFT puts deeper than 40 eV only keep DFT's energies, and are marked so. A level's make-up is Löwdin's, in the free atoms' orbitals.", "dipole_and_polarisability": "ωB97M-V without its VV10 term, in PySCF, with all electrons in x2c-TZVPPall and diffuse functions. The polarisability is the electronic part alone, from the dipole in small static fields."}, "checks_against_measurements": ["On 13 measured peak cross sections of main-group molecules (etchants, CO2 and halides of Si, Ga, Ge and Sn), BEB on Hartree–Fock's levels is off by a mean of 1.54 Å² (20.6%), and it misses the limits that were set beforehand (20% in values, 50% in their differences, and 85% of those with the right sign). Its mean signed error is -9.8%, and its largest is 3.71 Å². Its differences between related molecules are 38% off, and 10 of the 11 that are clearly not zero have the right sign. On those 13, BEB on G₀W₀'s levels is off by 22.7%, and misses the limits too. On 7 more (alcohols, oxides of nitrogen and C2H2), which are too few to judge, the two are off by 12.5% and 20.6%, or 16.1% and 19.5% with a rough value for SiMe4.", "The rates, and the cross sections away from the peak, aren't checked.", "On 240 measured photoelectron bands up to 20 eV, of 50 small closed-shell molecules with no metal (matched in order), G₀W₀ is off by a mean of 0.24 eV (1.6%) and at most 1.0 eV, which passes the limit of 3% that was set beforehand. On 58 measured first bands of closed shells, many with heavy atoms, G₀W₀ is off by a mean of 0.15 eV (1.3%) and at most 0.5 eV, which passes the limit of 3% that was set beforehand. Radicals' aren't checked.", "On 16 measured polarisabilities (of hydrides, halides, three metallocenes and OsO4), ωB97M-V is off by a mean of 0.31 Å³ (3.6%), which passes the limit of 6% that was set beforehand, as do its trends. It had no case like this one, so this counts as unchecked."], "vertical_ionisation_energy_eV": {"ωB97M-V": 9.66, "PBE0-D3(BJ)": 9.63, "r²SCAN-D4": 9.55, "B2GP-PLYP-D3(BJ)": 9.67, "CCSD(T)": 9.73}, "Hartree–Fock_orbitals_[binding_eV,kinetic_eV,electrons]": [[10.2, 14.5, 4, "moved to the ionisation energy"], [11.8, 23.8, 2], [12.5, 25.1, 2], [14.6, 22.0, 2], [16.2, 25.9, 2], [18.0, 25.6, 2], [23.0, 21.0, 2], [26.4, 20.9, 2], [31.5, 19.5, 2], [308.8, 436.2, 2]], "BEB_cross_section_Å²": {"10 eV": 0.142, "12 eV": 1.04, "15 eV": 2.73, "20 eV": 5.37, "30 eV": 8.64, "50 eV": 10.9, "70 eV": 11.0, "100 eV": 10.3, "200 eV": 7.74, "500 eV": 4.35, "1000 eV": 2.59}, "its_peak": {"eV": 62, "Å²": 11.1}, "BEB_rate_coefficient_for_Maxwellian_electrons_m³_per_s": {"kT = 2 eV": {"value": 5e-16, "with_the_methods'_highest_and_lowest_ionisation_energies": [4.8e-16, 5.3e-16]}, "kT = 3 eV": {"value": 3.6e-15, "with_the_methods'_highest_and_lowest_ionisation_energies": [3.5e-15, 3.7e-15]}, "kT = 5 eV": {"value": 2e-14, "with_the_methods'_highest_and_lowest_ionisation_energies": [2e-14, 2.1e-14]}, "kT = 10 eV": {"value": 9.1e-14, "with_the_methods'_highest_and_lowest_ionisation_energies": [9e-14, 9.3e-14]}}, "on_G₀W₀'s_levels": {"G₀W₀_levels_[binding_eV,kinetic_eV,electrons,make-up]": [[10.0, 15.1, 4, "92% I 5p"], [11.4, 23.8, 2, "64% Cl 3p, 24% I 5p"], [11.8, 25.1, 2, "90% Cl 3p"], [14.0, 22.4, 2, "32% Cl 3p, 30% C 2p"], [15.3, 26.4, 2, "46% Cl 3p, 33% C 2p"], [16.6, 25.6, 2, "58% C 2p, 28% H 1s"], [20.6, 24.4, 2, "39% I 5s"], [23.1, 18.2, 2, "43% I 5s"], [27.0, 20.1, 2, "56% Cl 3s, 23% C 2s"], [282.6, 435.7, 2, "100% C 1s", "DFT's"]], "BEB_cross_section_Å²": {"12 eV": 0.87, "15 eV": 2.65, "20 eV": 5.45, "30 eV": 9.03, "50 eV": 11.4, "70 eV": 11.6, "100 eV": 10.8, "200 eV": 8.11, "500 eV": 4.55, "1000 eV": 2.71}, "its_peak": {"eV": 62, "Å²": 11.6}, "BEB_rate_coefficient_for_Maxwellian_electrons_m³_per_s": {"kT = 2 eV": 4.4e-16, "kT = 3 eV": 3.4e-15, "kT = 5 eV": 2e-14, "kT = 10 eV": 9.4e-14}, "agreement": "Its first level, at 10.00 eV, is within 1% of ωB97M-V's vertical ionisation energy without its spin–orbit shift. Its peak is 5% above that on Hartree–Fock's levels, and its rate at kT = 3 eV is 6% below theirs."}, "in_ωB97M-V": {"dipole_moment_D": 1.39, "mean_polarisability_Å³": 9.39}, "atoms_in_ωB97X-D3(BJ)_Å": "C 0.000 0.000 0.000; H 0.350 -1.026 -0.024; H -0.026 0.430 -0.995; Cl 1.086 0.951 1.006; I -1.989 -0.027 0.730", "run_times": ["ωB97X-D3(BJ) relaxations of a neutral species, with its vibrations, and its single points in four functionals and with spin–orbit coupling, and its ions at that structure, its Hartree–Fock orbitals and its dipole in small fields, in PySCF (5 atoms): 208 s on 4 vCPUs (AMD EPYC).", "ωB97X-D3(BJ) single points of a neutral and its cation, with the neutral's Hartree–Fock orbitals and G0W0 levels, in PySCF (5 atoms): 31 s on 4 vCPUs (Intel Xeon)."]}